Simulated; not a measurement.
{"material": "TiN(001) on Si-ended Mo₃Si(110) (A15 structure)", "family": "metal films on silicides and a germanide", "design": {"metal": "TiN(001)", "substrate": "Mo3Si(110):Si"}, "interface": "TiN(001) on Si-ended Mo₃Si(110) (A15 structure)", "metal_structure": "rock salt", "model": "A clean film on a clean face, at 0 K. It is strained to a common cell with at least six of its atoms to a layer, and never to a smaller one or a multiple of that, even where the two lattices match, so it usually meets the face at many different sites. The work of adhesion is the work to part them, or twice the metal's surface energy if that is less. The contact angle follows from it by the Young–Dupré equation.", "method": "r²SCAN+rVV10 with PAW at 450 eV, in the DFT code. The learned potential PET-MAD searched for the face's reconstruction and the film's placing, and DFT relaxed the lowest that it found, with the ceramic's lower half held and the film's outer layers rigid. There is no dipole correction. Each material's crystal and surface energy, and an insulator's band edges, were calculated once beforehand, and aren't among this design's timed runs.", "check_against_measurements": {"summary": "No measurement of wetting was found for these crystals, so the values are unchecked. On insulating oxides and halides, the same method's changes were 0.73 J/m² off, against 0.84 for predicting none.", "properties": {}}, "known_limit": "The work to part is the strained film's, while the metal's surface energy is the unstrained one. The contact angle, the cap on the work of adhesion and any interface energy therefore mix the two, and may be biased where the strain changes the film's area by over 5%, as it does in this cell. The size of that bias wasn't calculated.", "warnings": ["This face's ending names its highest atoms, or an ionic crystal's highest cation, which needn't make up its whole outer plane.", "The film is perfectly ordered, and none of its elements is let gather at a face. Its contact angle is only formal."], "caution": "Some of these results are doubtful; see the notes after them.", "work_of_adhesion_J_per_m2": 1.66, "work_to_part_J_per_m2": 1.66, "work_to_part_before_sides_relax_J_per_m2": 3.2, "work_to_part_by_PET_MAD_J_per_m2": 0.87, "given_back_as_sides_relax_J_per_m2": {"film": 1.28, "ceramic": 0.26}, "contact_angle_degrees": 94, "metal_surface_energy_J_per_m2": 1.78, "ceramic_surface_energy_mean_of_both_faces_J_per_m2": 3.19, "first_layer_above_highest_ceramic_atom_angstrom": 2.05, "first_layer_to_nearest_ceramic_atom": {"N–Mo": {"least_angstrom": 2.34, "mean_angstrom": 3.38, "film_atoms": 12, "film_atoms_near_the_least": 2, "near_means_within_angstrom": 0.35}, "N–Si": {"least_angstrom": 2.07, "mean_angstrom": 2.89, "film_atoms": 12, "film_atoms_near_the_least": 2, "near_means_within_angstrom": 0.35}, "Ti–Mo": {"least_angstrom": 2.67, "mean_angstrom": 3.08, "film_atoms": 12, "film_atoms_near_the_least": 7, "near_means_within_angstrom": 0.35}, "Ti–Si": {"least_angstrom": 2.55, "mean_angstrom": 2.74, "film_atoms": 12, "film_atoms_near_the_least": 9, "near_means_within_angstrom": 0.35}}, "in_the_top_angstrom_of_a_cell_of_the_bare_face": "2 Si and 2 Mo", "area_angstrom2": 100.8, "film_principal_strains": [-0.001, -0.0581], "angle_as_laid_between_film_shortest_in_plane_bond_and_face_shortest_repeat_degrees": 35.3, "k_mesh": [3, 2, 1], "crystals": ["Mo₃Si is indexed in Pm-3n, with a = 4.874 Å, as DFT relaxed it. It started from the Crystallography Open Database's entry 1539541, which PET-MAD relaxed first."], "structure_relaxed_by_PET_MAD": {"cell_angstrom": [[-6.893, 4.874, 0.0], [-6.893, -9.748, 0.0], [0.0, 0.0, 28.905]], "elements": ["Mo", "Mo", "Mo", "Mo", "Mo", "Mo", "Mo", "Mo", "Mo", "Mo", "Mo", "Mo", "Mo", "Mo", "Mo", "Mo", "Mo", "Mo", "Si", "Si", "Si", "Si", "Si", "Si", "Mo", "Mo", "Mo", "Mo", "Mo", "Mo", "Mo", "Mo", "Mo", "Mo", "Mo", "Mo", "Mo", "Mo", "Mo", "Mo", "Mo", "Mo", "Si", "Si", "Si", "Si", "Si", "Si", "Mo", "Mo", "Mo", "Mo", "Mo", "Mo", "Mo", "Mo", "Mo", "Mo", "Mo", "Mo", "Mo", "Mo", "Mo", "Mo", "Mo", "Mo", "Si", "Si", "Si", "Si", "Si", "Si", "Ti", "Ti", "Ti", "Ti", "Ti", "Ti", "Ti", "Ti", "Ti", "Ti", "Ti", "Ti", "N", "N", "N", "N", "N", "N", "N", "N", "N", "N", "N", "N", "Ti", "Ti", "Ti", "Ti", "Ti", "Ti", "Ti", "Ti", "Ti", "Ti", "Ti", "Ti", "N", "N", "N", "N", "N", "N", "N", "N", "N", "N", "N", "N", "Ti", "Ti", "Ti", "Ti", "Ti", "Ti", "Ti", "Ti", "Ti", "Ti", "Ti", "Ti", "N", "N", "N", "N", "N", "N", "N", "N", "N", "N", "N", "N", "Ti", "Ti", "Ti", "Ti", "Ti", "Ti", "Ti", "Ti", "Ti", "Ti", "Ti", "Ti", "N", "N", "N", "N", "N", "N", "N", "N", "N", "N", "N", "N"], "positions_angstrom": [[-9.692, -2.466, 5.5], [-9.692, -7.34, 5.5], [-2.799, -2.466, 5.5], [-7.54, -4.854, 5.501], [-0.647, 0.02, 5.501], [-7.54, 0.02, 5.501], [-12.064, -3.655, 6.388], [-5.171, 1.219, 6.388], [-5.171, -3.655, 6.388], [-5.169, -6.092, 6.397], [-12.062, -6.092, 6.397], [-5.169, -1.218, 6.397], [-7.81, -2.436, 6.957], [-7.81, -7.31, 6.957], [-7.81, 2.439, 6.957], [-9.422, -4.875, 6.958], [-2.529, -0.001, 6.958], [-9.422, -0.001, 6.958], [-6.9, -4.874, 8.002], [-0.007, 0.001, 8.002], [-6.9, 0.001, 8.002], [-10.332, -2.438, 8.001], [-10.332, -7.312, 8.001], [-3.439, -2.438, 8.001], [-6.081, -7.311, 8.815], [-6.081, 2.437, 8.815], [-6.081, -2.437, 8.815], [-11.152, -4.874, 8.815], [-4.259, -0.0, 8.815], [-4.259, -4.874, 8.815], [-8.616, -3.656, 9.665], [-1.723, 1.218, 9.665], [-8.616, 1.218, 9.665], [-8.616, -1.218, 9.665], [-8.616, -6.093, 9.665], [-1.723, -1.218, 9.665], [-11.206, -2.423, 10.54], [-4.368, 2.426, 10.564], [-4.314, -2.44, 10.609], [-12.918, -4.89, 10.541], [-6.029, 0.001, 10.611], [-5.977, -4.86, 10.564], [-10.334, -4.872, 11.362], [-3.476, -0.024, 11.449], [-3.404, -4.858, 11.462], [-6.9, -7.312, 11.359], [-6.928, 2.422, 11.47], [-6.86, -2.413, 11.451], [-9.366, -2.398, 12.252], [-9.453, -7.327, 12.173], [-2.511, -2.468, 12.367], [-7.782, -4.861, 12.178], [-0.971, -0.035, 12.245], [-7.828, 0.027, 12.369], [-12.065, -3.661, 12.955], [-5.221, 1.226, 13.187], [-5.11, -3.678, 13.181], [-5.143, -6.113, 13.06], [-12.091, -6.08, 13.082], [-5.164, -1.227, 13.174], [-7.552, -2.46, 14.059], [-7.629, -7.29, 13.896], [-7.596, 2.535, 14.414], [-9.606, -4.886, 13.896], [-2.764, 0.015, 14.069], [-9.622, -0.106, 14.501], [-6.958, -4.948, 14.534], [-0.081, 0.161, 14.542], [-6.98, -0.01, 14.807], [-10.274, -2.585, 14.538], [-10.258, -7.237, 14.529], [-3.339, -2.442, 14.827], [-10.892, -2.011, 17.035], [-14.368, 0.451, 17.033], [-13.738, -2.413, 16.477], [-13.116, -5.252, 17.037], [-17.168, 0.034, 16.494], [-16.533, -2.834, 17.014], [-15.958, -5.629, 16.682], [-15.431, -8.498, 16.814], [-19.344, -3.175, 16.334], [-18.889, -6.052, 16.943], [-11.515, 0.816, 16.612], [-14.919, 3.246, 16.751], [-16.057, 1.613, 17.122], [-12.594, -0.826, 17.048], [-12.008, -3.631, 16.998], [-18.323, -1.575, 17.046], [-15.453, -1.19, 17.097], [-14.843, -3.996, 17.131], [-14.247, -6.907, 16.742], [-20.563, -4.818, 16.872], [-17.739, -4.436, 17.0], [-17.184, -7.277, 16.908], [-9.731, -0.36, 16.796], [-13.162, 2.067, 17.006], [-9.702, -0.361, 19.147], [-13.147, 2.066, 19.125], [-12.577, -0.795, 19.117], [-12.002, -3.63, 19.155], [-16.034, 1.652, 19.148], [-15.45, -1.192, 19.163], [-14.862, -4.036, 19.144], [-14.29, -6.9, 19.181], [-18.324, -1.596, 19.104], [-17.755, -4.439, 19.122], [-17.165, -7.286, 19.099], [-20.61, -4.831, 19.097], [-10.852, -1.996, 19.116], [-14.295, 0.435, 19.135], [-13.722, -2.409, 19.19], [-13.151, -5.265, 19.109], [-17.174, 0.023, 19.186], [-16.601, -2.818, 19.129], [-16.017, -5.669, 19.089], [-15.441, -8.501, 19.026], [-19.465, -3.224, 19.149], [-18.892, -6.063, 19.062], [-11.423, 0.843, 19.073], [-14.872, 3.29, 19.075], [-10.851, -2.004, 21.292], [-14.298, 0.433, 21.292], [-13.724, -2.411, 21.292], [-13.149, -5.254, 21.292], [-17.17, 0.026, 21.292], [-16.596, -2.817, 21.292], [-16.021, -5.66, 21.292], [-15.447, -8.503, 21.292], [-19.468, -3.223, 21.292], [-18.893, -6.066, 21.292], [-11.426, 0.839, 21.292], [-14.872, 3.276, 21.292], [-16.021, 1.651, 21.292], [-12.575, -0.786, 21.292], [-12.0, -3.629, 21.292], [-18.319, -1.598, 21.292], [-15.447, -1.192, 21.292], [-14.872, -4.035, 21.292], [-14.298, -6.878, 21.292], [-20.616, -4.848, 21.292], [-17.744, -4.442, 21.292], [-17.17, -7.285, 21.292], [-9.703, -0.38, 21.292], [-13.149, 2.057, 21.292], [-9.703, -0.38, 23.405], [-13.149, 2.057, 23.405], [-12.575, -0.786, 23.405], [-12.0, -3.629, 23.405], [-16.021, 1.651, 23.405], [-15.447, -1.192, 23.405], [-14.872, -4.035, 23.405], [-14.298, -6.878, 23.405], [-18.319, -1.598, 23.405], [-17.744, -4.442, 23.405], [-17.17, -7.285, 23.405], [-20.616, -4.848, 23.405], [-10.851, -2.004, 23.405], [-14.298, 0.433, 23.405], [-13.724, -2.411, 23.405], [-13.149, -5.254, 23.405], [-17.17, 0.026, 23.405], [-16.596, -2.817, 23.405], [-16.021, -5.66, 23.405], [-15.447, -8.503, 23.405], [-19.468, -3.223, 23.405], [-18.893, -6.066, 23.405], [-11.426, 0.839, 23.405], [-14.872, 3.276, 23.405]]}, "structure_relaxed_by_DFT": {"cell_angstrom": [[-6.893, 4.874, 0.0], [-6.893, -9.748, 0.0], [0.0, 0.0, 28.905]], "elements": ["Mo", "Mo", "Mo", "Mo", "Mo", "Mo", "Mo", "Mo", "Mo", "Mo", "Mo", "Mo", "Mo", "Mo", "Mo", "Mo", "Mo", "Mo", "Si", "Si", "Si", "Si", "Si", "Si", "Mo", "Mo", "Mo", "Mo", "Mo", "Mo", "Mo", "Mo", "Mo", "Mo", "Mo", "Mo", "Mo", "Mo", "Mo", "Mo", "Mo", "Mo", "Si", "Si", "Si", "Si", "Si", "Si", "Mo", "Mo", "Mo", "Mo", "Mo", "Mo", "Mo", "Mo", "Mo", "Mo", "Mo", "Mo", "Mo", "Mo", "Mo", "Mo", "Mo", "Mo", "Si", "Si", "Si", "Si", "Si", "Si", "Ti", "Ti", "Ti", "Ti", "Ti", "Ti", "Ti", "Ti", "Ti", "Ti", "Ti", "Ti", "N", "N", "N", "N", "N", "N", "N", "N", "N", "N", "N", "N", "Ti", "Ti", "Ti", "Ti", "Ti", "Ti", "Ti", "Ti", "Ti", "Ti", "Ti", "Ti", "N", "N", "N", "N", "N", "N", "N", "N", "N", "N", "N", "N", "Ti", "Ti", "Ti", "Ti", "Ti", "Ti", "Ti", "Ti", "Ti", "Ti", "Ti", "Ti", "N", "N", "N", "N", "N", "N", "N", "N", "N", "N", "N", "N", "Ti", "Ti", "Ti", "Ti", "Ti", "Ti", "Ti", "Ti", "Ti", "Ti", "Ti", "Ti", "N", "N", "N", "N", "N", "N", "N", "N", "N", "N", "N", "N"], "positions_angstrom": [[-9.692, -2.466, 5.5], [-9.692, -7.34, 5.5], [-2.799, -2.466, 5.5], [-7.54, -4.854, 5.501], [-0.647, 0.02, 5.501], [-7.54, 0.02, 5.501], [-12.064, -3.655, 6.388], [-5.171, 1.219, 6.388], [-5.171, -3.655, 6.388], [-5.169, -6.092, 6.397], [-12.062, -6.092, 6.397], [-5.169, -1.218, 6.397], [-7.81, -2.436, 6.957], [-7.81, -7.31, 6.957], [-7.81, 2.439, 6.957], [-9.422, -4.875, 6.958], [-2.529, -0.001, 6.958], [-9.422, -0.001, 6.958], [-6.9, -4.874, 8.002], [-0.007, 0.001, 8.002], [-6.9, 0.001, 8.002], [-10.332, -2.438, 8.001], [-10.332, -7.312, 8.001], [-3.439, -2.438, 8.001], [-6.081, -7.311, 8.815], [-6.081, 2.437, 8.815], [-6.081, -2.437, 8.815], [-11.152, -4.874, 8.815], [-4.259, -0.0, 8.815], [-4.259, -4.874, 8.815], [-8.616, -3.656, 9.665], [-1.723, 1.218, 9.665], [-8.616, 1.218, 9.665], [-8.616, -1.218, 9.665], [-8.616, -6.093, 9.665], [-1.723, -1.218, 9.665], [-11.202, -2.421, 10.532], [-4.353, 2.422, 10.54], [-4.304, -2.439, 10.588], [-12.921, -4.889, 10.531], [-6.038, 0.0, 10.587], [-5.987, -4.859, 10.542], [-10.337, -4.863, 11.357], [-3.473, -0.027, 11.425], [-3.405, -4.854, 11.441], [-6.896, -7.321, 11.358], [-6.927, 2.416, 11.441], [-6.864, -2.411, 11.427], [-9.364, -2.376, 12.246], [-9.445, -7.321, 12.17], [-2.495, -2.48, 12.358], [-7.788, -4.865, 12.172], [-0.971, -0.056, 12.246], [-7.838, 0.041, 12.36], [-12.064, -3.654, 12.973], [-5.222, 1.223, 13.18], [-5.103, -3.664, 13.185], [-5.122, -6.105, 13.077], [-12.11, -6.076, 13.081], [-5.16, -1.223, 13.186], [-7.554, -2.45, 14.067], [-7.63, -7.293, 13.905], [-7.592, 2.515, 14.408], [-9.616, -4.883, 13.893], [-2.766, 0.016, 14.073], [-9.617, -0.084, 14.459], [-6.937, -4.938, 14.519], [-0.099, 0.155, 14.55], [-6.972, -0.02, 14.765], [-10.25, -2.585, 14.542], [-10.294, -7.239, 14.518], [-3.33, -2.414, 14.769], [-10.905, -2.002, 16.967], [-14.366, 0.442, 16.96], [-13.747, -2.418, 16.464], [-13.126, -5.272, 16.965], [-17.178, 0.029, 16.476], [-16.553, -2.834, 16.949], [-15.958, -5.635, 16.612], [-15.457, -8.506, 16.795], [-19.352, -3.184, 16.304], [-18.902, -6.07, 16.812], [-11.55, 0.795, 16.397], [-14.953, 3.235, 16.648], [-16.067, 1.617, 17.075], [-12.596, -0.813, 17.008], [-12.018, -3.637, 16.939], [-18.333, -1.588, 17.006], [-15.464, -1.195, 17.021], [-14.858, -4.01, 17.078], [-14.258, -6.918, 16.769], [-20.591, -4.832, 16.828], [-17.754, -4.442, 16.94], [-17.207, -7.303, 16.852], [-9.76, -0.362, 16.779], [-13.167, 2.05, 16.95], [-9.719, -0.361, 18.997], [-13.157, 2.065, 19.009], [-12.592, -0.786, 19.029], [-12.013, -3.636, 19.055], [-16.049, 1.65, 19.063], [-15.461, -1.197, 19.07], [-14.87, -4.045, 19.057], [-14.304, -6.909, 19.011], [-18.328, -1.611, 19.022], [-17.763, -4.456, 19.006], [-17.189, -7.29, 18.978], [-20.619, -4.848, 18.972], [-10.864, -2.003, 19.06], [-14.311, 0.434, 19.074], [-13.733, -2.412, 19.101], [-13.164, -5.265, 19.059], [-17.187, 0.016, 19.1], [-16.608, -2.828, 19.07], [-16.032, -5.674, 19.024], [-15.459, -8.508, 18.977], [-19.478, -3.232, 19.073], [-18.905, -6.07, 18.989], [-11.44, 0.838, 19.05], [-14.885, 3.281, 19.018], [-10.863, -2.009, 21.209], [-14.31, 0.428, 21.209], [-13.736, -2.416, 21.209], [-13.161, -5.259, 21.209], [-17.182, 0.022, 21.209], [-16.608, -2.822, 21.209], [-16.033, -5.665, 21.209], [-15.459, -8.508, 21.209], [-19.48, -3.228, 21.209], [-18.905, -6.071, 21.209], [-11.438, 0.834, 21.209], [-14.884, 3.271, 21.209], [-16.033, 1.646, 21.209], [-12.587, -0.791, 21.209], [-12.012, -3.634, 21.209], [-18.331, -1.603, 21.209], [-15.459, -1.197, 21.209], [-14.884, -4.04, 21.209], [-14.31, -6.883, 21.209], [-20.628, -4.852, 21.209], [-17.756, -4.446, 21.209], [-17.182, -7.29, 21.209], [-9.715, -0.385, 21.209], [-13.161, 2.052, 21.209], [-9.715, -0.385, 23.321], [-13.161, 2.052, 23.321], [-12.587, -0.791, 23.321], [-12.012, -3.634, 23.321], [-16.033, 1.646, 23.321], [-15.459, -1.197, 23.321], [-14.884, -4.04, 23.321], [-14.31, -6.883, 23.321], [-18.331, -1.603, 23.321], [-17.756, -4.446, 23.321], [-17.182, -7.29, 23.321], [-20.628, -4.853, 23.321], [-10.863, -2.009, 23.321], [-14.31, 0.428, 23.321], [-13.736, -2.416, 23.321], [-13.161, -5.259, 23.321], [-17.182, 0.022, 23.321], [-16.608, -2.822, 23.321], [-16.033, -5.665, 23.321], [-15.459, -8.508, 23.321], [-19.48, -3.228, 23.321], [-18.905, -6.071, 23.321], [-11.438, 0.834, 23.321], [-14.884, 3.271, 23.321]]}, "notes_on_the_results": {"warnings": ["The first layer has been pulled out of shape. For 1 of its 12 Ti, the nearest atom of the film's other layers is 2.77 Å away, against 2.11 Å as it was laid. Parting the film just behind that layer wasn't calculated."]}, "run_times": ["search of a film's placings with PET-MAD (168 atoms): 169 s on 16 vCPUs (AMD EPYC).", "r²SCAN+rVV10 relaxation of a slab, 5 runs (72 to 168 atoms): 78 to 728 s each on 16 vCPUs (AMD EPYC, Intel Xeon)."]}